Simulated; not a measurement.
{"step": "CH3CH2C(O)CHCHCHCH* + O* → CH3CH2C(O)CHCHCHC* + OH*", "face": "Ru(0001)", "about": "Part of a network of reactions for the thermal atomic layer deposition of Ru on itself. The slab was cut from the crystal at rev-vdW-DF2's lattice (a = 2.711, c = 4.276 Å), and is 6.4 Å thick, with its lowest 50% of atoms held. In rev-vdW-DF2's tests of this slab with Cl, CO and an adatom, a finer k-mesh than the energies' moved an energy of adsorption by up to 0.01 eV (0.5%), a wider cell (where the site was the same) by 0.01 eV (0.6%), and more held layers by 0.07 eV (3.3%), where the percentages are of those energies' mean size.", "method": "Plane-wave PAW DFT in our DFT code. rev-vdW-DF2 made the structures and vibrations, from starts that learned potentials proposed, and r²SCAN+rVV10, optB88-vdW and RPBE are single points on those structures. optB88-vdW is close kin to rev-vdW-DF2, so their agreement shows little, and RPBE has no dispersion, so it binds large fragments too weakly. A star marks what is adsorbed. Each fragment is alone in its cell on a clean face, where a film that grows is crowded and rough. Energies are electronic, with no zero-point energy unless they say so. The slab is Ru64, with its lowest 32 atoms held, in a cell of 1.02 nm² by 25 Å, with a dipole correction. Its k-mesh is 2×2 shifted for structures and 3×3 shifted for energies, which are extrapolated from a Gaussian smearing of 0.2 eV. Each energy had a search for lower electronic states. rev-vdW-DF2's also tested for a magnet, and the other methods have spin only where it found one. Wavenumbers are with the slab held still, so by the reduced mass the stretch of a bond to one of its atoms is too low, by up to about half where that atom is much the lighter. Reactants and products are each at their lowest found, and apart, from runs that aren't among those timed here. Atoms count as bonded within 1.22 times the sum of their covalent radii plus 0.1 Å, and hollows of different stacking aren't told apart.", "search": "The learned potential PET-MAD began 18 scans and 40 guesses with the bonds half made, and refined the lowest, which it also tried at 24 other places. Another learned potential climbed from 32 copies of the lowest tops. DFT tried 4 of the lowest paths, and a lower one may exist. Moves between sites and conformers are taken to be faster than the step. One calculator jumped between all these structures, which is the likely cause of any warning on its trajectory's energy.", "known_errors": ["Against 15 barriers of small molecules on Ru, Rh, Ir and NiAl, derived from measurements (three are those of functionals that match molecular beams, one of them RPBE), the mean absolute error was 0.41 eV (46% of the mean size) in rev-vdW-DF2, 0.50 (55%) in r²SCAN+rVV10, 0.35 (39%) in optB88-vdW and 0.16 (18%) in RPBE. On average rev-vdW-DF2 put the 7 from the gas 0.56 eV (77%) too low, the 5 splittings on the surface 0.29 eV (31%) too low and the 3 recombinations 0.28 eV (22%) too high. In rev-vdW-DF2, 29 differences between them of over 0.2 eV (0.87 on average) were 58% off, and 86% had the right sign. So rev-vdW-DF2 missed our pass mark (0.2 eV and 25%, with differences under 50% off and 85% right in sign). RPBE met it. Trends between faces are barely tested. No measured case had a halogen, a precursor or a large ligand, or was on Mo or a silicide.", "A random 162 steps were searched again on PET-MAD alone, about three times as hard and from another seed. In rev-vdW-DF2 its top was over 0.1 eV lower (about 14% of a typical barrier) in 24, and that much higher in 11. Only 10 of the lower ones were converged saddles that lead to the products, and those were at most 0.5 eV lower.", "As a test of the program alone, VASP made r²SCAN+rVV10 single points on the same structures for 1099 steps of smaller fragments without spin. Its barriers differed from our DFT code's by a mean 0.004 eV (0.6% of their mean size), and by at most 0.03."], "outcome": "The top is a saddle that was converged on DFT's forces, with a negative curvature along its mode. DFT relaxations from its two sides gave the structures before and after it. Those could stop at 0.05 eV/Å, so either may be a shelf and no true minimum.", "top_above_the_reactants_eV": {"rev-vdW-DF2": 1.49, "r²SCAN+rVV10": 1.62, "optB88-vdW": 1.52, "RPBE": 1.54, "range": "0.13 eV, 8% of their mean size (0.13 eV without RPBE)"}, "reaction_energy_eV": {"rev-vdW-DF2": 0.4, "r²SCAN+rVV10": 0.43, "optB88-vdW": 0.42, "RPBE": 0.35, "range": "0.08 eV, 20% of their mean size (0.03 eV without RPBE)", "signs": "agree"}, "rates": {"about": "By transition-state theory, at kT/h over the highest in free energy of the top and the two sides, with no tunnelling, diffusion or count of equivalent paths. Where two fragments meet, a constant is per site, and is to be multiplied by both coverages. The adsorbate's atoms vibrate harmonically on a rigid slab, with imaginary modes and those under 50 cm⁻¹ raised to that, which understates the entropy of what is loosely bound.", "°C": [200, 300, 400], "forward": {"rev-vdW-DF2_zero_point_change_to_the_top_eV": -0.11, "rev-vdW-DF2_prefactor_over_the_top_at_300_°C_per_s": "8.1e+12", "log10_rate_constant_per_s": {"rev-vdW-DF2": [-1.9, 0.8, 2.6], "r²SCAN+rVV10": [-3.2, -0.4, 1.7], "optB88-vdW": [-2.1, 0.6, 2.5], "RPBE": [-2.4, 0.4, 2.3], "range": [1.3, 1.2, 0.9], "range_without_RPBE": [1.3, 1.2, 0.9]}}, "backward": {"rev-vdW-DF2_zero_point_change_to_the_top_eV": -0.12, "rev-vdW-DF2_prefactor_over_the_top_at_300_°C_per_s": "3.4e+12", "log10_rate_constant_per_s": {"rev-vdW-DF2": [2.1, 3.9, 5.2], "r²SCAN+rVV10": [1.1, 3.1, 4.5], "optB88-vdW": [2.1, 3.9, 5.2], "RPBE": [1.1, 3.1, 4.5], "range": [1.0, 0.8, 0.7], "range_without_RPBE": [1.0, 0.8, 0.7]}}}, "in_rev-vdW-DF2": {"apart": {"CH3CH2C(O)CHCHCHCH*": "C to 3 Ru; C to 1 Ru (×2); C to 2 Ru; H to 1 Ru (×2); O to 1 Ru", "O*": "O to 3 Ru", "CH3CH2C(O)CHCHCHC*": "C to 3 Ru; C to 1 Ru (×3); C to 2 Ru; O to 1 Ru", "OH*": "O to 3 Ru"}, "along_the_path": {"before": {"eV_against_the_top_on_the_structures_mesh": -1.15, "parting_C1–H2_Å": 1.11, "forming_H2–O18_Å": 2.35, "bonded": "C to 3 Ru; C to 1 Ru (×3); O to 1 Ru; H to 1 Ru; O to 3 Ru"}, "top": {"eV_against_the_top_on_the_structures_mesh": 0.0, "parting_C1–H2_Å": 1.47, "forming_H2–O18_Å": 1.27, "bonded": "C to 3 Ru; H to 1 Ru; C to 1 Ru (×4); O to 1 Ru; O to 3 Ru"}, "after": {"eV_against_the_top_on_the_structures_mesh": -0.75, "parting_C1–H2_Å": 2.65, "forming_H2–O18_Å": 0.98, "bonded": "C to 3 Ru; C to 1 Ru (×4); O to 1 Ru; O to 2 Ru"}}, "at_the_top": {"bonds_to_the_slab_Å": {"C1–Ru(s)": [2.04, 2.12, 2.18], "H2–Ru(s)": [1.96], "C3–Ru(s)": [2.16], "C5–Ru(s)": [2.37], "C7–Ru(s)": [2.21], "C9–Ru(s)": [2.5], "O10–Ru(s)": [2.09], "O18–Ru(s)": [2.04, 2.16, 2.18]}, "own_bonds_Å": {"C1–C3": 1.44, "C3–C5": 1.44, "C5–C7": 1.46, "C7–C9": 1.43, "C9–O10": 1.32, "C9–C11": 1.52, "C11–H12": 1.14, "C11–C14": 1.52}, "bader_charge_e": -1.61, "bader_charges_e": {"C1": -0.58, "C3": -0.09, "C5": -0.1, "C7": -0.12, "C9": 0.62, "O10": -1.06, "C11": 0.01, "C14": 0.02, "O18": -0.93}, "work_function_eV": {"clean": 5.3, "with_it": 4.35}, "d_band_centre_of_the_bonded_atoms_when_clean_eV": -1.46, "largest_move_of_a_slab_atom_Å": 0.12, "wavenumbers_cm-1": "1583i 61 81 109 149 176 235 251 276 278 286 322 333 393 421 438 461 489 500 536 564 655 714 790 815 820 860 872 957 1010 1029 1058 1107 1139 1167 1180 1257 1295 1299 1322 1361 1368 1411 1429 1436 1446 2451 2906 2933 2982 3008 3013 3037 3072", "structure_Å": "C1 0.00 0.00 1.42; H2 -0.68 1.25 1.78; C3 1.10 -0.52 2.20; H4 1.75 0.15 2.76; C5 1.36 -1.93 2.18; H6 2.32 -2.28 2.57; C7 0.24 -2.87 2.20; H8 -0.70 -2.46 2.56; C9 0.37 -4.29 2.23; O10 1.52 -4.91 2.03; C11 -0.75 -5.15 2.78; H12 -1.13 -5.90 2.00; H13 -0.26 -5.85 3.48; C14 -1.94 -4.46 3.43; H15 -2.67 -5.20 3.76; H16 -2.46 -3.79 2.72; H17 -1.62 -3.87 4.30; O18 -1.36 2.27 1.44; Ru(s) 1.54 -0.81 0.10; Ru(s) 0.18 1.61 0.05; Ru(s) -1.29 -0.83 0.07; Ru(s) 0.10 -3.16 0.02; Ru(s) 1.49 -5.44 0.01; Ru(s) -1.20 3.90 0.04; Ru(s) -2.65 1.53 0.05"}}, "run_times": ["a search for a fragment's poses with the learned potential PET-MAD (81 atoms): 257 s on 16 vCPUs (AMD EPYC).", "a search for a step's saddles with the learned potential PET-MAD (82 atoms): 1,335 s on 16 vCPUs (AMD EPYC).", "rev-vdW-DF2 search for a saddle and its ends in our DFT code, with the learned potential PET-MAD choosing the steps, 2 runs (82 atoms): 395 to 773 s each on 16 vCPUs (AMD EPYC).", "rev-vdW-DF2 relaxation of a slab in our DFT code (64 atoms): 29 s on 16 vCPUs (AMD EPYC).", "rev-vdW-DF2 single point on a slab in our DFT code, with a search for lower electronic states, 3 runs (64 to 82 atoms): 18 to 319 s each on 16 vCPUs (AMD EPYC).", "r²SCAN+rVV10 single point on a slab in our DFT code, with a search for lower electronic states, 2 runs (64 to 82 atoms): 115 to 147 s each on 16 vCPUs (AMD EPYC).", "optB88-vdW single point on a slab in our DFT code, with a search for lower electronic states, 2 runs (64 to 82 atoms): 35 to 60 s each on 16 vCPUs (AMD EPYC).", "RPBE single point on a slab in our DFT code, with a search for lower electronic states, 2 runs (64 to 82 atoms): 31 to 44 s each on 16 vCPUs (AMD EPYC).", "searches for saddles and their ends with a learned potential, and not DFT (82 atoms): 13 s on one shared H100.", "rev-vdW-DF2 force constants of an adsorbate by finite differences in our DFT code, 3 runs (82 atoms): 418 to 472 s each on 16 vCPUs (AMD EPYC)."]}